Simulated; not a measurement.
{"formula": "Eu2Ru2O7", "space_group": "Fd-3m", "property": "magnetic moments under pressure", "method": {"name": "r²SCAN, from cells of slightly less and more volume with the shape and atoms relaxed, at 0 K", "program": "dft", "known_error": "In our tests of r²SCAN on three strongly magnetic metals, the net moment's fall with pressure was within 12% of the measured one in two of them, but three times too small in YFe₂, and in 29 crystals whose d ln m/d ln V was 1 or more, another meta-GGA found no magnetic order in half, and typically differed by a factor of two in the rest."}, "notes": ["The remaining notes are on the crystal's structure and ground state.", "r²SCAN can make the volume of a compound of divalent Eu 5% too small. It also binds trivalent Eu too weakly, by about 0.6 eV for each Eu atom beyond its usual error, in our test against measurement.", "r²SCAN can give a metal moments that are too large, or that the real one lacks, and can choose the wrong order."], "caution": "The crystal's structure or ground state is in some doubt; see the notes after the results.", "values": {"log_moment_slope_with_log_volume": 0.31, "hydrostatic_bulk_modulus_GPa": 181}, "structure": {"origin_choice": 2, "cell": {"a": 10.291}, "sites": [["Eu", "16c", 0, 0, 0], ["Ru", "16d", 0.5, 0.5, 0.5], ["O", "8a", 0.125, 0.125, 0.125], ["O", "48f", 0.4211, 0.125, 0.125]], "relaxed_in": "r²SCAN", "starting_structure": "a calculated one from the Materials Project"}, "ground_state": {"method": "r²SCAN", "program": "dft", "energy_above_hull_meV_per_atom": 0, "magnetic_order": "ferrimagnetic", "kind_of_order_is_decided_in_this_method": false}, "notes_on_the_results": {"notes": ["With 2% less and more volume (steps of 0.02 in ln V), and the shape and atoms relaxed, in the same magnetic order, the pressure changes by +3.79 and −3.45 GPa, which is a bulk modulus of 181 GPa.", "The integral of the spin density's size, which is 1.52 μB per atom, changes by −0.63% when squeezed and by +0.63% when stretched, so d ln m/d ln V is 0.31. The net moment changes by −0.005 and −0.010 μB per formula unit.", "The remaining notes are on the crystal's structure and ground state.", "Its Eu has a moment of about 6 μB, which marks it as trivalent, or nearly so. The real trivalent ion has no moment in its ground state, since its orbital moment, which is left out here, cancels its spin. r²SCAN also puts its one empty majority-spin 4f level at or just above the Fermi level, which closes any real gap or makes it far too narrow.", "The magnetic order is undecided, since the states that were compared may fill their orbitals differently.", "In its magnetic order, a distortion strains the crystal by up to 0.2% and shifts atoms by up to 0.04 Å, which is averaged out in the structure that is given.", "r²SCAN puts europium's filled 4f states too high, which often closes a gap, and then makes its magnetic order unreliable. In that functional the crystal's electrons nearly fill whole bands, so the real one may well be a semiconductor.", "The ground state leaves out spin–orbit coupling, which is strong on Ru, and can change or remove the moments, and with them the order and any gap."]}, "run_times": {"this_property": ["r²SCAN relaxation in a fixed cell, 6 runs (22 atoms, 7×7×7 k-mesh, spin-polarised): from 56 s (2 steps) to 98 s (4 steps) on 16 vCPUs (AMD EPYC), summing to 7.6 min."]}}